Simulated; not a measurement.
{"formula": "CaPtCuSi2", "space_group": "I-4m2", "property": "surface energy and work function", "of": {"face": "(1 0 1)", "terminations": ["half a plane of Ca, with Pt at 0.95 Å beneath it as cut", "half a plane of Ca, with Cu at 0.95 Å beneath it as cut"]}, "method": {"name": "r²SCAN on a slab", "program": "dft", "known_error": "In our r²SCAN tests, work functions were 0.2 eV too low on average and up to 0.7 (37 faces of 16 crystals), and five elements' mean surface energies within 21% of measurement; compounds' are untested."}, "notes": ["The surface stress is rough: in our test on one face of a metal, it went from 0.8 to 1.9 N/m with the mesh and the thickness.", "The cut leaves half of one plane on each side, and a face that ends in a whole plane can have very different values.", "The cut breaks 18.2 Ca–Si (3.15 Å), 9.1 Ca–Cu (3.21 Å), 9.1 Ca–Pt (3.21 Å), 9.1 Pt–Cu (2.91 Å), 4.5 Cu–Si (2.42 Å) and 4.5 Pt–Si (2.42 Å) bonds per nm², for the two new faces together.", "The slab's two sides differ, so its energy and stress are their means, and any pair of numbers is in the order of the terminations.", "The slab is bare and stoichiometric. A learned potential (PET-OMat) chose its cut and starting positions, from which r²SCAN relaxed it, with its middle held. A reconstruction may have been missed, and no other thickness was tried.", "The values leave out spin–orbit coupling."], "values": {"mean_surface_energy_J_per_m2": 1.23, "work_function_eV": [2.99, 2.71], "mean_tensile_surface_stress_averaged_over_directions_N_per_m": 0.9, "outer_atoms_move_out_from_slab_middle_A": [{"Ca": -0.16}, {"Ca": -0.22}]}, "structure": {"cell": {"a": 4.116, "c": 9.878}, "sites": [["Ca", "2a", 0, 0, 0], ["Pt", "2c", 0, 0.5, 0.25], ["Cu", "2d", 0, 0.5, 0.75], ["Si", "4e", 0, 0, 0.379]], "relaxed_in": "r²SCAN", "starting_structure": "a calculated one from the Alexandria database", "slab": {"atoms": 40, "thickness_A": 15.2, "surface_cell": {"a": 5.73, "b": 8.17, "gamma": 109.9}}}, "ground_state": {"method": "r²SCAN", "program": "dft", "energy_above_hull_meV_per_atom": 13, "magnetic_order": "none"}, "notes_on_the_results": {"notes": ["Another cut of this face gives 1.22 J/m², as the mean of its two sides."]}, "run_times": {"this_property": ["The learned potential PET-OMat, first guess at the structure, which DFT may not use (5 atoms): 26 s on 4 vCPUs (AMD EPYC).", "The learned potential PET-OMat, screening and relaxations of candidate slabs, 3 runs (at most 112 atoms): from 37 s (1 face) to 3.8 min (13 faces) on 16 vCPUs (AMD EPYC), summing to 5.1 min.", "r²SCAN relaxation in a fixed cell, 6 runs (cell with vacuum): from 29 s (20 atoms, 81 k-points, 5 steps) to 3.3 min (40 atoms, 35 k-points, 6 steps) on 16 vCPUs, summing to 7.7 min.", "r²SCAN single point, 9 runs: from 28 s (15 atoms, 196 k-points, cell with vacuum) to 4.0 min (40 atoms, 70 k-points, cell with vacuum) on 16 vCPUs, summing to 12 min.", "r²SCAN single point, 3 runs (5 atoms): from 26 s (14×14×14 k-mesh) to 2.3 min (2,548 k-points) on 4 vCPUs (Intel Xeon), summing to 4.2 min.", "Together these used 6.8 vCPU-hours.", "These runs were for 6 cuts of its faces together."]}}